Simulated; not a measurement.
{"formula": "Sc3AgO", "space_group": "Cmcm", "property": "Bader charges", "method": {"name": "r²SCAN, with Bader's analysis of the density", "program": "our DFT code", "known_error": "In our tests on over 100 crystals, our DFT code's and VASP's mean charges of an element differed by 0.01 e in the median, and by about 0.3 e at most, in perchlorates, where our DFT code's match a calculation with all the electrons."}, "notes": ["Sites are numbered by element in the order of the structure's list, and are given only where an element's atoms differ by 0.05 e or more.", "A Bader charge is not an oxidation state: in a salt it's usually smaller, and in an alloy it also counts how the atoms share the space.", "Our own script averages the atoms' charges, and gives any maximum of the density on a bond between two like atoms of a non-metal or metalloid to those atoms.", "Electrons between the atoms, as in an electride, count as an atom's unless the density has a maximum there."], "caution": "The crystal's structure or ground state is in some doubt; see the notes after the results.", "values": {"mean_charges_e": {"Sc": 1.33, "Ag": -2.21, "O": -1.58}, "charges_of_unlike_sites_e": {"Sc1": 1.15, "Sc2": 1.42}, "mean_basin_volumes_Å3": {"Sc": 13.0, "Ag": 32.9, "O": 12.8}, "electrons_outside_the_atoms_per_formula_unit": 0.2}, "structure": {"cell": {"a": 3.331, "b": 11.837, "c": 8.744}, "sites": [["Sc", "4c", 0, 0.0467, 0.25], ["Sc", "8f", 0, 0.3771, 0.0538], ["Ag", "4c", 0, 0.7474, 0.25], ["O", "4a", 0, 0, 0]], "relaxed_in": "r²SCAN", "starting_structure": "a calculated one from the Open Quantum Materials Database"}, "ground_state": {"method": "r²SCAN", "program": "our DFT code", "energy_above_hull_meV_per_atom": 72, "magnetic_order": "ferromagnetic", "kind_of_order_is_decided_in_this_method": false}, "notes_on_the_results": {"notes": ["The density has maxima away from the nuclei, whose 0.20 electrons per formula unit belong to no atom.", "The remaining notes are on the crystal's structure and ground state.", "The crystal lies 72 meV per atom above another structure of this formula, one from OQMD in space group I4/mcm.", "The magnetic order is undecided, since the lowest states are too close to rank with confidence. DFT often gives a metal weak moments that the real one lacks, so this one's may not be real."]}, "run_times": {"this_property": ["Our DFT code, r²SCAN single point with Bader charges (10 atoms, 600 k-points, spin-polarised): 58 s on 16 vCPUs (Intel Xeon)."]}}